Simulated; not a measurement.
{"material": "amorphous B₄₄H₃₀N₂₆ at 2.040 g/cm³", "family": "covalent amorphous films", "design": {"base": "B", "second": "N", "second_percent": 26, "third": "H", "third_percent": 30, "fourth": null, "fourth_percent": 0, "packing": 77}, "nominal_atomic_percent": {"B": 44.0, "H": 30.0, "N": 26.0}, "method": "One cell of this glass, which learned potentials quenched from the melt and DFT then relaxed. One cell's values scatter about the glass's. Springs hindered gas molecules from forming while it was hot, and where there is Si they also hinder any O from bonding to C or H. The density is an input. So fast a quench leaves far more dangling bonds than a real film has, and the composition may really crystallise or unmix. VASP then calculated the cells in r²SCAN+rVV10 at one k-point, without spin. A cell counts as relaxed if no force is over 0.15 eV/Å. A learned potential proposes how the ions follow a strain or a field, and directions in which it slides are pinned. That can leave one cell's modulus a fifth too high. The moduli are Voigt's averages, an upper bound. Neighbours are counted within 0.4 Å of the sum of their covalent radii but not across four-membered rings, and their means are over the atoms other than hydrogen. The mean bond length averages each kind of bond's median, and leaves out bonds to hydrogen. The formation energy is from the elements' crystals and molecules, whose runs had their own cutoff and k-meshes, with no correction. The electrons' responses are plain r²SCAN's. The spectrum is of independent electrons on a finer mesh, with the empty bands raised by HSE06's shift. The index is at 633 nm, from ε∞ in a finite field, with that spectrum's dispersion. A defect's absorption can pull a cell's index below √ε∞.", "check_against_measurements": {"summary": "Against measurements on deposited films, at their measured densities, this method's mean error, and its root-mean-square error in a change, were: Young's modulus 15% high and 31% (9 cases, and 4 with no value); index 31% high and 76% (10 cases, and 7 with no value); dielectric constant κ 4% low and 23% (13 cases, and 1 with no value). Over amorphous materials of all sorts, they were 1% high and 2% for 50 bond lengths, and 1% high and 13% for 53 coordination numbers. The index did no better than predicting no change. No formation energy or thermal conductivity was compared.", "properties": {"Young's modulus": {"bar": "missed, with an error in a change of 31%, against a bar of 22% and 143% for predicting no change", "least_change_taken_as_resolved": "37%"}, "dielectric constant κ": {"bar": "missed, with an error in a change of 23%, against a bar of 15% and 40% for predicting no change", "least_change_taken_as_resolved": "27%"}, "mean bond length": {"bar": "missed, with an error in a change of 2.7% among films, against a bar of 2% and 22% for predicting no change", "least_change_taken_as_resolved": "4%"}, "mean coordination number": {"bar": "missed, with an error in a change of 13% (15% among films), against a bar of 10% and 69% for predicting no change", "least_change_taken_as_resolved": "17%"}}, "failed": {"refractive index": "an error in a change of 76%, against a bar of 3.5% and 18% for predicting no change"}}, "atoms_in_the_cell": {"B": 55, "H": 37, "N": 32}, "density_g_per_cm3": 2.04, "mean_coordination": 3.931, "mean_bond_length_angstrom": 1.572, "formation_energy_ev_per_atom": -0.496, "pressure_gpa": 6.88, "refractive_index": 2.115, "electronic_dielectric_constant": 4.219, "hse06_gap_between_levels_at_gamma_ev": 2.798, "failures": ["It gave no ions' response. The learned potential, which proposes the ions' moves, kept sliding into other minima.", "It gave no elastic constants. The learned potential, which proposes the ions' moves, kept sliding into other minima."], "structure_from_the_learned_potential": {"cubic_cell_side_angstrom": 9.58, "positions_angstrom": {"B": [[8.805, 5.053, 8.218], [5.941, 3.985, 1.474], [7.369, 1.305, 6.046], [3.089, 8.759, 4.587], [8.08, 7.083, 6.598], [0.658, 1.784, 6.602], [3.305, 7.817, 0.63], [2.512, 3.357, 6.097], [0.159, 3.664, 0.28], [7.928, 7.694, 8.487], [8.612, 9.575, 6.273], [1.114, 8.996, 4.799], [4.604, 5.218, 4.263], [0.974, 1.126, 0.575], [5.724, 7.989, 0.551], [1.836, 9.192, 7.062], [4.469, 8.191, 2.734], [2.017, 4.92, 5.436], [4.239, 1.552, 9.305], [4.848, 4.936, 6.0], [3.814, 3.835, 3.532], [7.674, 0.949, 3.695], [2.849, 5.177, 3.95], [4.232, 3.375, 6.567], [4.399, 7.45, 8.068], [7.018, 0.187, 9.25], [8.122, 3.299, 4.268], [9.245, 2.319, 2.322], [5.645, 9.405, 4.611], [4.313, 1.715, 1.489], [5.77, 2.515, 2.333], [8.856, 7.787, 4.439], [4.381, 3.404, 1.938], [2.274, 3.556, 4.353], [9.26, 0.046, 8.358], [0.971, 5.858, 1.113], [3.515, 2.9, 0.415], [5.074, 3.611, 4.858], [0.574, 7.128, 7.782], [6.259, 8.983, 7.066], [3.23, 4.787, 6.71], [9.041, 7.218, 2.844], [1.991, 7.622, 2.639], [8.867, 4.74, 2.369], [6.146, 2.683, 3.991], [8.084, 5.692, 4.439], [3.48, 5.895, 5.39], [6.865, 8.556, 2.629], [3.658, 2.649, 4.933], [1.915, 3.25, 0.866], [4.495, 2.957, 8.379], [4.703, 4.208, 0.281], [8.12, 2.362, 8.282], [0.764, 8.163, 0.589], [9.054, 9.492, 2.007]], "H": [[5.449, 3.794, 8.828], [5.333, 1.964, 8.711], [9.307, 7.14, 6.731], [2.544, 0.959, 5.559], [5.197, 7.402, 6.238], [1.996, 4.023, 1.736], [3.464, 7.078, 5.54], [2.958, 5.037, 7.828], [5.175, 1.007, 6.294], [0.142, 2.074, 5.575], [1.398, 2.985, 3.812], [6.257, 0.739, 0.355], [7.878, 8.055, 1.021], [2.125, 8.014, 0.074], [1.647, 1.088, 9.195], [3.884, 0.565, 8.796], [6.776, 5.893, 8.019], [5.588, 1.352, 1.731], [7.498, 4.379, 5.94], [6.744, 3.149, 6.915], [4.387, 5.32, 0.046], [6.592, 4.866, 1.9], [0.942, 5.372, 5.627], [3.63, 6.623, 7.852], [3.657, 0.973, 2.146], [1.992, 5.769, 0.506], [5.737, 5.444, 6.595], [3.765, 1.512, 4.628], [2.215, 2.274, 7.865], [5.357, 5.899, 3.64], [2.321, 5.808, 3.08], [6.661, 2.866, 1.328], [2.208, 7.166, 6.551], [6.189, 0.188, 8.083], [1.408, 3.831, 9.379], [1.315, 5.14, 7.979], [2.556, 0.142, 7.841]], "N": [[0.649, 9.483, 1.216], [8.737, 3.616, 8.732], [2.297, 9.549, 5.612], [5.953, 0.445, 5.938], [7.422, 2.04, 4.611], [9.548, 4.879, 1.132], [7.7, 8.458, 7.058], [9.463, 8.103, 8.837], [0.469, 5.681, 8.079], [7.005, 8.236, 9.469], [7.994, 6.895, 5.166], [1.705, 2.548, 7.038], [1.929, 8.263, 3.883], [0.542, 2.39, 1.135], [9.338, 8.967, 5.084], [7.752, 6.16, 7.914], [8.74, 3.445, 2.978], [8.695, 1.059, 2.711], [5.258, 7.919, 7.105], [1.682, 7.74, 7.185], [7.966, 4.433, 5.056], [4.433, 8.774, 4.091], [4.474, 7.859, 9.458], [0.382, 0.432, 7.179], [3.274, 7.793, 2.019], [8.28, 0.927, 8.902], [8.179, 8.304, 2.046], [0.785, 7.153, 1.835], [7.292, 2.329, 7.135], [5.694, 8.091, 1.998], [6.792, 9.406, 3.752], [8.477, 5.862, 3.08]]}}, "structure_relaxed_by_dft": {"cubic_cell_side_angstrom": 9.58, "positions_angstrom": {"B": [[8.818, 5.069, 8.229], [5.896, 4.0, 1.463], [7.373, 1.319, 6.05], [3.094, 8.764, 4.581], [8.11, 7.1, 6.579], [0.629, 1.771, 6.601], [3.309, 7.786, 0.606], [2.491, 3.355, 6.1], [0.153, 3.668, 0.286], [7.923, 7.706, 8.49], [8.628, 0.001, 6.273], [1.117, 8.983, 4.806], [4.592, 5.214, 4.256], [0.924, 1.126, 0.545], [5.733, 7.977, 0.547], [1.847, 9.217, 7.08], [4.473, 8.179, 2.723], [1.99, 4.926, 5.446], [4.232, 1.514, 9.311], [4.833, 4.934, 6.001], [3.795, 3.832, 3.527], [7.71, 0.939, 3.718], [2.82, 5.182, 3.954], [4.212, 3.381, 6.572], [4.448, 7.422, 8.06], [7.016, 0.194, 9.225], [8.18, 3.306, 4.293], [9.254, 2.324, 2.333], [5.653, 9.392, 4.6], [4.296, 1.725, 1.534], [5.778, 2.528, 2.311], [8.839, 7.804, 4.427], [4.359, 3.416, 1.941], [2.249, 3.558, 4.346], [9.268, 0.052, 8.371], [0.973, 5.848, 1.131], [3.483, 2.855, 0.392], [5.056, 3.604, 4.845], [0.621, 7.136, 7.823], [6.288, 8.976, 7.051], [3.212, 4.794, 6.715], [9.035, 7.226, 2.835], [1.993, 7.648, 2.617], [8.872, 4.75, 2.379], [6.168, 2.68, 4.009], [8.078, 5.71, 4.436], [3.471, 5.9, 5.395], [6.871, 8.563, 2.622], [3.631, 2.65, 4.918], [1.9, 3.231, 0.872], [4.465, 2.938, 8.384], [4.611, 4.204, 0.28], [8.119, 2.372, 8.292], [0.668, 8.17, 0.62], [9.085, 9.5, 2.029]], "H": [[5.492, 3.754, 8.995], [5.296, 1.955, 8.636], [9.343, 7.132, 6.724], [2.506, 0.959, 5.542], [5.222, 7.398, 6.213], [1.996, 3.97, 1.776], [3.457, 7.078, 5.549], [2.944, 5.055, 7.836], [5.159, 0.983, 6.279], [0.13, 2.05, 5.556], [1.374, 2.983, 3.796], [6.245, 0.767, 0.315], [7.897, 8.079, 1.024], [2.204, 7.899, 0.024], [1.527, 1.095, 9.12], [4.003, 0.462, 8.859], [6.78, 5.914, 7.975], [5.545, 1.345, 1.677], [7.516, 4.398, 5.949], [6.783, 3.185, 6.901], [4.298, 5.307, 9.577], [6.613, 4.891, 1.762], [0.922, 5.394, 5.661], [3.73, 6.552, 7.837], [3.645, 0.984, 2.203], [2.012, 5.744, 0.559], [5.742, 5.445, 6.567], [3.736, 1.514, 4.613], [2.174, 2.26, 7.856], [5.349, 5.895, 3.631], [2.303, 5.798, 3.071], [6.684, 2.865, 1.378], [2.314, 7.182, 6.659], [6.184, 0.2, 8.059], [1.429, 3.816, 9.375], [1.335, 5.153, 8.042], [2.552, 0.211, 7.854]], "N": [[0.681, 9.484, 1.231], [8.737, 3.631, 8.741], [2.293, 9.541, 5.615], [5.955, 0.446, 5.922], [7.444, 2.047, 4.617], [9.548, 4.88, 1.139], [7.733, 8.482, 7.056], [9.47, 8.115, 8.864], [0.487, 5.698, 8.128], [6.997, 8.262, 9.45], [7.941, 6.916, 5.147], [1.667, 2.551, 7.03], [1.936, 8.274, 3.874], [0.516, 2.389, 1.125], [9.332, 8.977, 5.067], [7.764, 6.175, 7.902], [8.744, 3.454, 2.985], [8.719, 1.066, 2.726], [5.286, 7.913, 7.086], [1.739, 7.758, 7.253], [7.997, 4.444, 5.069], [4.445, 8.758, 4.088], [4.498, 7.83, 9.446], [0.383, 0.418, 7.178], [3.276, 7.786, 2.005], [8.282, 0.94, 8.915], [8.19, 8.326, 2.036], [0.78, 7.161, 1.822], [7.283, 2.339, 7.146], [5.706, 8.085, 1.992], [6.8, 9.41, 3.747], [8.446, 5.875, 3.065]]}}, "run_times": ["melt and quenches on learned NEPs in LAMMPS, and an anneal on PET-MAD-S 1.6, 6 runs (124 to 128 atoms): 4,509 to 8,427 s each on 4 vCPUs (AMD EPYC, Intel Xeon).", "r²SCAN+rVV10 relaxation in VASP, 6 runs (124 to 128 atoms): 323 to 902 s each on 16 vCPUs (AMD EPYC, Intel Xeon).", "r²SCAN response to a field in VASP, 4 runs (124 to 128 atoms): 588 to 1,208 s each on 16 vCPUs (AMD EPYC).", "r²SCAN+rVV10 force constants in VASP, 3 runs (126 to 128 atoms): 533 to 1,101 s each on 16 vCPUs (AMD EPYC).", "r²SCAN+rVV10 elastic constants in VASP, 5 runs (124 to 128 atoms): 646 to 1,423 s each on 16 vCPUs (AMD EPYC).", "HSE06 levels in VASP, 4 runs (124 to 128 atoms): 36 to 88 s each on 16 vCPUs (AMD EPYC, Intel Xeon).", "r²SCAN optical spectrum in VASP, 4 runs (124 to 128 atoms): 302 to 369 s each on 16 vCPUs (AMD EPYC, Intel Xeon).", "r²SCAN+rVV10 force constants in VASP, with no result: 423 s on 16 vCPUs (Intel Xeon).", "r²SCAN+rVV10 elastic constants in VASP, with no result: 490 s on 16 vCPUs (AMD EPYC)."]}